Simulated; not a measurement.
{"formula": "DySCl", "space_group": "P2_1/c", "property": "large polarons", "method": {"name": "r²SCAN, by Fröhlich's model and Feynman's solution of it, from the band masses, the Born charges and the vibrations at Γ", "program": "our DFT code", "known_error": "In our tests on six simple semiconductors and halides, the electrons' coupling lay within 20% of the value that follows from measurements in five (listed by Devreese, arXiv:cond-mat/0004497) and was half of it in CuCl (whose measured phonon we took from memory), and holes, edges of d or f bands and compounds of Pb, Bi or Po weren't tested; none of those tests used our PAW files with 4f in the core."}, "notes": ["With 4f held in the core, the band edges are those of the other electrons, and the real crystal may have a 4f level between them.", "Masses are in electron masses, at the polar phonons' energy from each band edge, and α is the Fröhlich coupling. The model leaves out short-range forces, which can trap a carrier whatever its α.", "Here k is in the reciprocal vectors of the cell that is given.", "The remaining notes are on the crystal's structure and ground state.", "Dy is calculated as trivalent, with its 4f electrons held in the core, so their moment and levels are left out. Its PAW file is pslibrary's, regenerated with an added f projector that was set by agreement with VASP.", "The gap in r²SCAN is usually too narrow, but the 4f levels that are left out, above all Pr's and Tb's, can really lie inside a wide gap, and make the real one narrower still."], "values": {"electron_frohlich_coupling": 2.78, "electron_polaron_binding_meV": 99, "electron_polaron_mass_m_e": 2.3, "hole_frohlich_coupling": 3.13, "hole_polaron_binding_meV": 111, "hole_polaron_mass_m_e": 3.7, "mean_longitudinal_polar_phonon_meV": 34}, "structure": {"cell": {"a": 6.625, "b": 6.656, "c": 6.798, "beta": 100.98}, "sites": [["Dy", "4e", 0.1887, 0.0445, 0.2937], ["S", "4e", 0.0637, 0.7426, 0.5121], ["Cl", "4e", 0.4376, 0.167, 0.6607]], "relaxed_in": "r²SCAN", "starting_structure": "a calculated one from the Materials Project"}, "ground_state": {"method": "r²SCAN", "program": "our DFT code", "energy_above_hull_meV_per_atom": 0, "magnetic_order_without_4f_moments": "none"}, "notes_on_the_results": {"notes": ["ε∞ is 4.64 and ε₀ is 10.6, and 1/ε∞ − 1/ε₀, as a mean over directions, is 0.121. The longitudinal polar modes that screen most lie between 22 and 43 meV.", "Electrons, at the zone-boundary point k = (0.5, 0, 0): the conductivity mass is 1.1, and α uses ⟨√m⟩² = 1.3. Summed over the polar modes, α is 2.78, and with a mean phonon of 34 meV the length √(ħ/2mω) is 9.3 Å. The polaron is bound by 98.5 meV, and its mass is 2.3. With the band's anisotropy, the coupling is taken to add to the polaron's mass as α = 3.51 would in a round band. By direction and band, the masses run from about 0.52 to 4.1 or more, so one mass stands for them only roughly.", "Holes, at a point near k = (0, 0.42, 0): the conductivity mass is 0.87, and α uses ⟨√m⟩² = 1.6, over 2 bands. Summed over the polar modes, α is 3.13, and with a mean phonon of 34 meV the length √(ħ/2mω) is 8.3 Å. The polaron is bound by 111 meV, and its mass is 3.7. With the band's anisotropy, the coupling is taken to add to the polaron's mass as α = 5.14 would in a round band. The bands' mixing, which is left out, would make the polaron heavier. By direction and band, the masses run from about 0.33 to 13 or more, so one mass stands for them only roughly.", "The remaining notes are on the crystal's structure and ground state.", "Only estimates put some other structures of this formula higher, so one may still be lower. They rest on stored DFT results in our DFT code's r²SCAN+rVV10 and VASP's r²SCAN, shifted by a fit to the scale of our DFT code's r²SCAN. Only the shift depends on structures that a learned potential relaxed."]}, "run_times": {"this_property": ["Our DFT code, r²SCAN DFPT Γ-point phonons, permittivity and Born charges with their ground state (12 atoms, 36 k-points, 160-point k-mesh for the field's response in a reduced basis, 224-point k-mesh for the sum of the electric susceptibility): 15 min on 4 vCPUs (Intel Xeon Platinum 8259CL).", "Our DFT code, r²SCAN single point with band energies, 2 runs (12 atoms, 36 k-points): 11 s (bands at 105 k-points) and 23 s (bands at 197 k-points) on 16 vCPUs (Intel Xeon).", "Our DFT code, r²SCAN single point with band energies, 4 runs (12 atoms, 36 k-points): from 10 s (bands at 1 k-point) to 12 s (bands at 10 k-points) on 4 vCPUs (Intel Xeon), summing to 46 s.", "Together these used 70 vCPU-minutes."]}}